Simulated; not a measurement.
{"series": "Ions by the loss of NEtMe from M(NH2)(NEtMe), in the gas", "what_changes": "the central atom, M", "about": "These values are gathered from the members' own records, and the series may have further members that aren't given here. A pair of members is compared in the methods that have both. The methods disagree on it if two put it in opposite orders, each by more than any stated margin, and it's otherwise too close to tell if one is within that margin. Signs are counted likewise. A percentage is null where the mean size is within the margin. Agreement between methods doesn't show that they're right.", "quantities": [{"quantity": "the threshold at 0 K of dissociative attachment, with the electron on what is lost, in eV", "methods_and_checks": ["A threshold is the least energy that an electron has to bring for the parts at rest, with no barrier or resonance calculated, and a negative one means that the step gives out energy. Single points in PySCF, in a triple-zeta basis with diffuse functions (quadruple zeta for CCSD(T)), on ωB97X-D3(BJ) structures, with a shared spin–orbit shift and, unless the value is vertical, zero-point energy. A member may never have been made. Each ion has the lowest form that any start reached. Other isomers weren't searched for, and may lie lower. Thresholds of attachment aren't checked against measurements."], "members": [{"member": "e⁻ + Mg(NH2)(NEtMe) → Mg(NH2) + NEtMe⁻", "ωB97M-V": 2.45, "PBE0-D3(BJ)": 2.26, "r²SCAN-D4": 2.18, "B2GP-PLYP-D3(BJ)": 2.38, "CCSD(T)": 2.44}, {"member": "e⁻ + Se(NH2)(NEtMe) → Se(NH2) + NEtMe⁻", "ωB97M-V": 1.32, "PBE0-D3(BJ)": 1.34, "r²SCAN-D4": 1.2, "B2GP-PLYP-D3(BJ)": 1.35, "CCSD(T)": 1.4}, {"member": "e⁻ + Te(NH2)(NEtMe) → Te(NH2) + NEtMe⁻", "ωB97M-V": 1.23, "PBE0-D3(BJ)": 1.25, "r²SCAN-D4": 1.09, "B2GP-PLYP-D3(BJ)": 1.28, "CCSD(T)": 1.29}], "agreement": {"margin": 0.05, "all methods": {"on_each_member's_sign": {"agree": 3, "disagree": 0}, "on_each_pair's_order": {"agree": 3, "disagree": 0}}, "PBE0-D3(BJ) against ωB97M-V": {"on_each_member's_sign": {"agree": 3, "disagree": 0}, "on_each_pair's_order": {"agree": 3, "disagree": 0}, "mean_difference": -0.05, "mean_absolute_difference_as_percent_of_the_mean_size": 4.6, "mean_absolute_difference_in_changes_between_members_as_percent_of_their_mean_size": 17.2}, "r²SCAN-D4 against ωB97M-V": {"on_each_member's_sign": {"agree": 3, "disagree": 0}, "on_each_pair's_order": {"agree": 3, "disagree": 0}, "mean_difference": -0.177, "mean_absolute_difference_as_percent_of_the_mean_size": 10.6, "mean_absolute_difference_in_changes_between_members_as_percent_of_their_mean_size": 12.3}, "B2GP-PLYP-D3(BJ) against ωB97M-V": {"on_each_member's_sign": {"agree": 3, "disagree": 0}, "on_each_pair's_order": {"agree": 3, "disagree": 0}, "mean_difference": 0.00333, "mean_absolute_difference_as_percent_of_the_mean_size": 3.0, "mean_absolute_difference_in_changes_between_members_as_percent_of_their_mean_size": 9.8}, "CCSD(T) against ωB97M-V": {"on_each_member's_sign": {"agree": 3, "disagree": 0}, "on_each_pair's_order": {"agree": 3, "disagree": 0}, "mean_difference": 0.0433, "mean_absolute_difference_as_percent_of_the_mean_size": 3.0, "mean_absolute_difference_in_changes_between_members_as_percent_of_their_mean_size": 7.4}}}, {"quantity": "the threshold at 0 K of dissociative ionisation, in eV", "methods_and_checks": ["A threshold is the least energy that an electron has to bring for the parts at rest, with no barrier or resonance calculated, and a negative one means that the step gives out energy. Single points in PySCF, in a triple-zeta basis with diffuse functions (quadruple zeta for CCSD(T)), on ωB97X-D3(BJ) structures, with a shared spin–orbit shift and, unless the value is vertical, zero-point energy. A member may never have been made. Each ion has the lowest form that any start reached. Other isomers weren't searched for, and may lie lower. The check that follows covers only the members that are marked as within it. On 16 measured thresholds of dissociative ionisation (of halomethanes, three hydrides and three carbonyls), ωB97M-V is off by a mean of 0.25 eV (2.1%), which passes the limit of 3% that was set beforehand, as do its trends."], "members": [{"member": "e⁻ + Mg(NH2)(NEtMe) → Mg(NH2)⁺ + NEtMe + 2 e⁻", "ωB97M-V": 10.0, "PBE0-D3(BJ)": 9.96, "r²SCAN-D4": 9.87, "B2GP-PLYP-D3(BJ)": 10.08, "CCSD(T)": 10.15}, {"member": "e⁻ + Se(NH2)(NEtMe) → Se(NH2)⁺ + NEtMe + 2 e⁻", "note": "In ωB97M-V, Se(NH2)⁺ is a mixture of spins (⟨S²⟩ is 0.27, against 0.00 for a pure singlet), and no energy is corrected for that.", "ωB97M-V": 10.42, "PBE0-D3(BJ)": 10.42, "r²SCAN-D4": 10.3, "B2GP-PLYP-D3(BJ)": 10.47, "CCSD(T)": 10.5}, {"member": "e⁻ + Te(NH2)(NEtMe) → Te(NH2)⁺ + NEtMe + 2 e⁻", "note": "The methods disagree on the spin of Te(NH2)⁺: the singlet is lower in ωB97M-V, by up to 0.02 eV. The relaxed Te(NH2)⁺ is taken as the triplet in every method.", "ωB97M-V": 9.95, "PBE0-D3(BJ)": 9.85, "r²SCAN-D4": 9.67, "B2GP-PLYP-D3(BJ)": 9.93, "CCSD(T)": 10.05}], "agreement": {"margin": 0.05, "all methods": {"on_each_member's_sign": {"agree": 3, "disagree": 0}, "on_each_pair's_order": {"agree": 2, "disagree": 0, "too_close_to_tell": 1}}, "PBE0-D3(BJ) against ωB97M-V": {"on_each_member's_sign": {"agree": 3, "disagree": 0}, "on_each_pair's_order": {"agree": 2, "disagree": 0, "too_close_to_tell": 1}, "mean_difference": -0.0467, "mean_absolute_difference_as_percent_of_the_mean_size": 0.5, "mean_absolute_difference_in_changes_between_members_as_percent_of_their_mean_size": 21.3}, "r²SCAN-D4 against ωB97M-V": {"on_each_member's_sign": {"agree": 3, "disagree": 0}, "on_each_pair's_order": {"agree": 2, "disagree": 0, "too_close_to_tell": 1}, "mean_difference": -0.177, "mean_absolute_difference_as_percent_of_the_mean_size": 1.7, "mean_absolute_difference_in_changes_between_members_as_percent_of_their_mean_size": 34.0}, "B2GP-PLYP-D3(BJ) against ωB97M-V": {"on_each_member's_sign": {"agree": 3, "disagree": 0}, "on_each_pair's_order": {"agree": 2, "disagree": 0, "too_close_to_tell": 1}, "mean_difference": 0.0367, "mean_absolute_difference_as_percent_of_the_mean_size": 0.5, "mean_absolute_difference_in_changes_between_members_as_percent_of_their_mean_size": 21.3}, "CCSD(T) against ωB97M-V": {"on_each_member's_sign": {"agree": 3, "disagree": 0}, "on_each_pair's_order": {"agree": 2, "disagree": 0, "too_close_to_tell": 1}, "mean_difference": 0.11, "mean_absolute_difference_as_percent_of_the_mean_size": 1.1, "mean_absolute_difference_in_changes_between_members_as_percent_of_their_mean_size": 14.9}}}, {"quantity": "the threshold at 0 K of dissociative attachment, with the electron on what remains, in eV", "methods_and_checks": ["A threshold is the least energy that an electron has to bring for the parts at rest, with no barrier or resonance calculated, and a negative one means that the step gives out energy. Single points in PySCF, in a triple-zeta basis with diffuse functions (quadruple zeta for CCSD(T)), on ωB97X-D3(BJ) structures, with a shared spin–orbit shift and, unless the value is vertical, zero-point energy. A member may never have been made. Each ion has the lowest form that any start reached. Other isomers weren't searched for, and may lie lower. Thresholds of attachment aren't checked against measurements."], "members": [{"member": "e⁻ + Mg(NH2)(NEtMe) → Mg(NH2)⁻ + NEtMe", "ωB97M-V": 1.94, "PBE0-D3(BJ)": 1.76, "r²SCAN-D4": 1.77, "B2GP-PLYP-D3(BJ)": 2.0, "CCSD(T)": 1.97}, {"member": "e⁻ + Se(NH2)(NEtMe) → Se(NH2)⁻ + NEtMe", "ωB97M-V": 0.57, "PBE0-D3(BJ)": 0.57, "r²SCAN-D4": 0.43, "B2GP-PLYP-D3(BJ)": 0.62, "CCSD(T)": 0.61}, {"member": "e⁻ + Te(NH2)(NEtMe) → Te(NH2)⁻ + NEtMe", "ωB97M-V": 0.25, "PBE0-D3(BJ)": 0.23, "r²SCAN-D4": 0.09, "B2GP-PLYP-D3(BJ)": 0.34, "CCSD(T)": 0.31}], "agreement": {"margin": 0.05, "all methods": {"on_each_member's_sign": {"agree": 3, "disagree": 0}, "on_each_pair's_order": {"agree": 3, "disagree": 0}}, "PBE0-D3(BJ) against ωB97M-V": {"on_each_member's_sign": {"agree": 3, "disagree": 0}, "on_each_pair's_order": {"agree": 3, "disagree": 0}, "mean_difference": -0.0667, "mean_absolute_difference_as_percent_of_the_mean_size": 7.2, "mean_absolute_difference_in_changes_between_members_as_percent_of_their_mean_size": 10.7}, "r²SCAN-D4 against ωB97M-V": {"on_each_member's_sign": {"agree": 3, "disagree": 0}, "on_each_pair's_order": {"agree": 3, "disagree": 0}, "mean_difference": -0.157, "mean_absolute_difference_as_percent_of_the_mean_size": 17.0, "mean_absolute_difference_in_changes_between_members_as_percent_of_their_mean_size": 1.8}, "B2GP-PLYP-D3(BJ) against ωB97M-V": {"on_each_member's_sign": {"agree": 3, "disagree": 0}, "on_each_pair's_order": {"agree": 3, "disagree": 0}, "mean_difference": 0.0667, "mean_absolute_difference_as_percent_of_the_mean_size": 7.2, "mean_absolute_difference_in_changes_between_members_as_percent_of_their_mean_size": 2.4}, "CCSD(T) against ωB97M-V": {"on_each_member's_sign": {"agree": 3, "disagree": 0}, "on_each_pair's_order": {"agree": 3, "disagree": 0}, "mean_difference": 0.0433, "mean_absolute_difference_as_percent_of_the_mean_size": 4.7, "mean_absolute_difference_in_changes_between_members_as_percent_of_their_mean_size": 1.8}}}]}